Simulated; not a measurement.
{"material": "amorphous Ti₂₃La₆Te₇₁ oxide", "family": "optical oxide films and glasses", "design": {"base": "Te", "second": "Ti", "second_percent": 23, "third": "La", "third_percent": 6, "fourth": null, "fourth_percent": 0}, "nominal_atomic_percent": {"La": 2.02, "O": 66.33, "Te": 23.91, "Ti": 7.74}, "method": "One cell of this glass, which learned potentials quenched from the melt and DFT then relaxed. One cell's values scatter about the glass's. Springs kept the hot anions from pairing. So fast a quench leaves more disorder than a real glass has, and the composition may really crystallise or unmix. VASP then calculated the cells in r²SCAN+rVV10 at one k-point, without spin. A cell counts as relaxed if no force is over 0.15 eV/Å. A learned potential proposes how the ions follow a strain or a field, and directions in which it slides are pinned. That can leave one cell's modulus a fifth too high. The moduli are Voigt's averages, an upper bound. Neighbours are counted within 1.32 times the cation's usual distance to its three nearest anions, and their means are over the cations. The mean bond length averages each kind of bond's median. The formation energy is from the elements' crystals and molecules, whose runs had their own cutoff and k-meshes, with no correction. The electrons' responses are plain r²SCAN's. The spectrum is of independent electrons on a finer mesh, with the empty bands raised by HSE06's shift. Tauc's line is fitted where α is 30,000 to 200,000 per cm, and no gap is given where it ends well below the cells' lowest transitions. The index is at 633 nm, from ε∞ in a finite field, with that spectrum's dispersion.", "check_against_measurements": {"summary": "Against measurements on dense films and bulk glasses of oxides and oxynitrides, this method's mean error, and its root-mean-square error in a change, were: density 1% low and 5% (45 cases); Young's modulus 18% low and 21% (29 cases); index 1% high and 3% (34 cases); dielectric constant κ 3% low and 37% (76 cases); Tauc gap 13% low and 23% (31 cases, and 1 with no value). Over amorphous materials of all sorts, they were 1% high and 2% for 50 bond lengths, and 1% high and 13% for 53 coordination numbers. No formation energy or thermal conductivity was compared.", "properties": {"density": {"bar": "met", "least_change_taken_as_resolved": "12%"}, "Young's modulus": {"bar": "missed, with an error in a change of 21% (23% among films), against a bar of 11% and 64% for predicting no change", "least_change_taken_as_resolved": "26%"}, "refractive index": {"bar": "missed, with an error in a change of 4.1% among films, against a bar of 3.5% and 19% for predicting no change", "least_change_taken_as_resolved": "7%"}, "dielectric constant κ": {"bar": "missed, with an error in a change of 37% (45% among films), against a bar of 15% and 90% for predicting no change", "least_change_taken_as_resolved": "57%"}, "Tauc gap": {"bar": "missed, with an error in a change of 23%, against a bar of 9% and 39% for predicting no change", "least_change_taken_as_resolved": "26%"}, "mean bond length": {"bar": "missed, with an error in a change of 2.7% among films, against a bar of 2% and 22% for predicting no change", "least_change_taken_as_resolved": "4%"}, "mean coordination number": {"bar": "missed, with an error in a change of 13% (15% among films), against a bar of 10% and 69% for predicting no change", "least_change_taken_as_resolved": "17%"}}}, "atoms_in_the_cell": {"La": 2, "O": 65, "Te": 24, "Ti": 7}, "density_g_per_cm3": 5.06, "youngs_modulus_gpa": 44.284, "mean_coordination": 4.515, "mean_bond_length_angstrom": 2.003, "formation_energy_ev_per_atom": -1.718, "static_dielectric_constant": 19.863, "refractive_index": 2.144, "tauc_gap_ev": 3.708, "bulk_modulus_gpa": 30.643, "shear_modulus_gpa": 17.585, "electronic_dielectric_constant": 4.341, "hse06_gap_between_levels_at_gamma_ev": 3.678, "failures": [], "structure_from_the_learned_potential": {"cubic_cell_side_angstrom": 11.38, "positions_angstrom": {"La": [[6.93, 4.029, 7.577], [4.036, 3.222, 4.672]], "O": [[1.686, 6.853, 9.405], [3.261, 5.65, 4.779], [11.248, 8.065, 0.667], [4.753, 2.971, 0.316], [4.486, 9.714, 10.193], [11.209, 9.126, 2.979], [2.71, 5.939, 2.145], [10.594, 3.723, 6.481], [8.824, 4.148, 9.2], [0.391, 1.581, 10.67], [1.659, 7.913, 4.506], [0.744, 5.148, 4.999], [10.729, 3.012, 4.01], [8.811, 8.76, 1.637], [5.649, 3.974, 2.8], [10.375, 9.242, 8.776], [9.683, 7.288, 3.894], [3.124, 5.518, 7.464], [4.684, 3.142, 7.124], [5.874, 6.684, 2.932], [5.031, 4.268, 9.396], [2.195, 3.26, 6.456], [3.826, 7.937, 7.489], [4.468, 1.715, 2.673], [9.199, 5.857, 1.546], [6.265, 8.703, 0.815], [2.911, 4.917, 10.982], [2.908, 0.608, 10.031], [2.041, 1.018, 1.41], [4.938, 6.899, 10.093], [10.015, 6.541, 6.374], [0.42, 4.168, 9.429], [8.399, 8.537, 7.203], [4.567, 10.874, 1.114], [9.957, 3.674, 0.042], [2.248, 9.428, 1.462], [10.755, 9.2, 5.692], [0.672, 1.119, 6.286], [4.404, 11.167, 7.896], [8.129, 4.608, 5.709], [6.909, 11.097, 6.452], [1.742, 2.346, 3.905], [0.98, 10.033, 10.457], [3.49, 0.739, 5.368], [7.191, 4.035, 0.408], [8.233, 1.019, 3.952], [10.917, 0.159, 3.988], [4.826, 8.02, 5.184], [10.385, 6.576, 9.113], [0.276, 6.159, 2.519], [5.675, 6.21, 7.338], [1.022, 7.787, 7.194], [9.648, 11.021, 10.751], [5.591, 5.103, 5.247], [7.576, 6.521, 8.894], [7.539, 1.78, 8.242], [8.523, 9.758, 4.508], [7.398, 7.197, 4.968], [1.983, 10.136, 6.854], [8.265, 8.433, 10.331], [6.171, 2.283, 5.213], [5.612, 11.045, 3.77], [1.202, 3.684, 1.508], [4.34, 8.966, 2.776], [6.809, 10.615, 9.253]], "Te": [[6.03, 8.39, 3.767], [4.786, 5.063, 11.099], [3.893, 11.244, 2.922], [9.283, 10.945, 3.266], [5.969, 7.564, 8.627], [10.339, 3.011, 9.597], [7.041, 5.442, 4.08], [10.073, 5.036, 5.124], [0.519, 6.048, 8.064], [0.373, 2.221, 2.609], [2.571, 0.569, 6.98], [8.623, 5.128, 11.21], [4.864, 0.124, 9.664], [2.182, 1.984, 11.172], [3.258, 3.791, 8.131], [0.482, 9.815, 1.034], [10.992, 10.884, 9.449], [2.294, 8.55, 8.395], [7.893, 9.683, 0.278], [6.036, 2.585, 1.636], [7.969, 0.004, 7.973], [1.356, 5.561, 0.895], [4.303, 8.929, 0.734], [0.815, 9.649, 4.606]], "Ti": [[9.186, 8.155, 5.526], [1.739, 6.231, 3.913], [10.134, 7.341, 2.173], [9.113, 7.845, 8.753], [4.261, 6.509, 6.088], [0.615, 2.777, 5.615], [6.672, 0.688, 4.907]]}}, "structure_relaxed_by_dft": {"cubic_cell_side_angstrom": 11.566, "positions_angstrom": {"La": [[6.984, 4.187, 7.582], [4.077, 3.361, 4.737]], "O": [[1.759, 7.091, 9.539], [3.316, 5.776, 5.005], [11.488, 8.194, 0.591], [5.236, 3.03, 0.277], [4.854, 9.931, 10.455], [11.537, 9.114, 2.953], [2.735, 5.593, 2.439], [10.79, 3.729, 6.548], [9.036, 4.409, 8.923], [0.555, 1.535, 10.685], [1.511, 7.862, 4.739], [0.778, 4.991, 4.936], [10.895, 2.84, 4.109], [9.059, 8.931, 1.612], [5.644, 4.079, 2.863], [10.159, 9.67, 9.014], [9.755, 7.358, 3.786], [3.177, 5.639, 7.651], [4.727, 3.309, 7.175], [5.92, 6.786, 3.011], [5.147, 4.322, 9.506], [2.223, 3.376, 6.579], [3.721, 8.103, 7.486], [4.396, 1.828, 2.672], [9.59, 6.022, 1.234], [6.435, 8.972, 1.084], [3.158, 5.002, 11.33], [3.079, 0.49, 10.309], [2.075, 0.917, 1.421], [5.031, 6.971, 10.239], [10.147, 6.522, 6.273], [0.412, 4.529, 9.377], [8.573, 8.51, 7.268], [4.61, 11.06, 1.194], [10.094, 3.757, 11.262], [2.372, 9.434, 1.187], [10.829, 9.141, 5.7], [0.819, 1.182, 6.406], [4.494, 11.376, 8.13], [8.295, 4.597, 5.71], [6.847, 11.326, 6.551], [1.786, 2.355, 3.968], [0.846, 10.167, 10.48], [3.621, 0.81, 5.544], [7.861, 3.799, 1.248], [8.311, 0.902, 4.263], [10.979, 11.453, 4.162], [4.889, 8.134, 5.254], [10.551, 6.916, 9.151], [0.364, 6.325, 2.541], [5.738, 6.404, 7.482], [0.906, 8.292, 7.546], [9.888, 11.222, 11.222], [5.72, 5.199, 5.352], [7.674, 6.691, 9.083], [7.608, 1.935, 8.193], [8.565, 9.768, 4.586], [7.504, 7.241, 5.023], [2.103, 10.42, 7.118], [8.205, 8.579, 10.556], [6.184, 2.341, 5.162], [5.605, 11.296, 3.741], [0.937, 3.66, 1.54], [4.356, 9.017, 2.805], [7.024, 10.972, 9.318]], "Te": [[5.996, 8.526, 3.793], [5.002, 5.106, 11.206], [3.886, 0.014, 2.917], [9.294, 11.06, 3.451], [6.086, 7.684, 8.834], [10.505, 3.376, 9.36], [7.086, 5.559, 4.112], [10.167, 4.963, 5.176], [0.566, 6.421, 8.208], [0.394, 2.16, 2.714], [2.718, 0.64, 7.158], [8.649, 4.995, 0.016], [5.064, 0.148, 9.864], [2.264, 1.858, 11.353], [3.294, 3.891, 8.212], [0.594, 9.897, 0.924], [11.005, 11.21, 9.734], [2.398, 8.866, 8.575], [8.035, 9.842, 0.337], [6.212, 2.652, 1.828], [8.044, 0.16, 7.936], [1.431, 5.503, 1.1], [4.456, 9.119, 0.79], [0.712, 9.615, 4.665]], "Ti": [[9.241, 8.129, 5.547], [1.762, 6.198, 4.084], [10.391, 7.534, 2.163], [9.192, 8.097, 8.932], [4.286, 6.703, 6.278], [0.686, 2.807, 5.7], [6.603, 0.697, 4.983]]}}, "run_times": ["melt and quench on the learned potential PET-MAD-S 1.6 (with VASP's single points, to correct its pressure), 6 runs (98 to 101 atoms): 4,037 to 9,836 s each on 4 vCPUs (AMD EPYC, Intel Xeon).", "r²SCAN+rVV10 relaxation in VASP, 6 runs (98 to 101 atoms): 628 to 3,332 s each on 16 vCPUs (AMD EPYC, Intel Xeon).", "r²SCAN response to a field in VASP, 4 runs (98 to 101 atoms): 2,303 to 4,048 s each on 16 vCPUs (AMD EPYC).", "r²SCAN+rVV10 force constants in VASP, 4 runs (98 to 101 atoms): 679 to 1,067 s each on 16 vCPUs (AMD EPYC, Intel Xeon).", "r²SCAN+rVV10 elastic constants in VASP, 6 runs (98 to 101 atoms): 880 to 2,236 s each on 16 vCPUs (AMD EPYC, Intel Xeon).", "HSE06 levels in VASP, 4 runs (98 to 101 atoms): 191 to 399 s each on 16 vCPUs (AMD EPYC, Intel Xeon).", "r²SCAN optical spectrum in VASP, 4 runs (98 to 101 atoms): 759 to 2,117 s each on 16 vCPUs (AMD EPYC)."]}